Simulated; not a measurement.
{"formula": "Rb5SbS4Br2", "space_group": "Amm2", "property": "effective masses", "method": {"name": "r²SCAN+rVV10 without spin–orbit coupling or phonons, as the bare bands' conductivity masses, averaged over each edge's carriers at 300 K", "program": "The DFT code and BoltzTraP2 26.3.1", "known_error": "We have no test on bands as narrow as its holes', whose masses depend strongly on the functional, and whose real carriers often hop as small polarons, while in our tests the electrons' masses of 12 semiconductors were 8% off HSE06's."}, "notes": ["A carrier's mass is the harmonic mean over directions.", "The distance to the next band is the least at one k-point, among the states within 0.1 eV of the edge.", "A density-of-states mass gives the effective density of states at 300 K, and can lie under the conductivity mass where a band isn't parabolic.", "Values are capped at 50 mₑ. A heavier mass is only rough, and the interpolation's noise can make it far too light.", "Coordinates of k are in the reciprocal axes of the conventional cell.", "The remaining notes are on the crystal's structure and ground state.", "The gap in r²SCAN+rVV10 is typically 20 to 30% too narrow, by our tests."], "structure": {"cell": {"a": 10.108, "b": 11.038, "c": 7.954}, "sites": [["Rb", "2a", 0, 0, 0], ["Rb", "8f", 0.2664, 0.1915, 0.4679], ["Sb", "2b", 0.5, 0, 0.9461], ["S", "4c", 0.3101, 0, 0.1157], ["S", "4e", 0.5, 0.1686, 0.7676], ["Br", "4d", 0, 0.2288, 0.7224]], "relaxed_in": "r²SCAN+rVV10", "starting_structure": "a calculated one from the Alexandria database"}, "values": {"electron_mass_mₑ": 1.4, "electron_masses_by_direction_mₑ": {"along c": 1.3, "along b": 1.4, "along a": 1.6}, "electron_density_of_states_mass_mₑ": 1.2, "effective_density_of_conduction_states_at_300_K_per_cm3": 3.4e+19, "conduction_bottom_at": "Γ", "distance_to_the_next_conduction_band_eV": 1.08, "hole_mass_mₑ": 4.0, "hole_masses_by_direction_mₑ": {"along b": 2.2, "along c": 3.4, "along a": "over 50"}, "hole_density_of_states_mass_mₑ": 4.5, "effective_density_of_valence_states_at_300_K_per_cm3": 2.4e+20, "valence_top_at": "zone-boundary point k = (0, 1, 0)", "distance_to_the_next_valence_band_eV": 0.04}, "ground_state": {"method": "r²SCAN+rVV10", "program": "dft", "energy_above_hull_meV_per_atom": 55, "magnetic_order": "none"}, "notes_on_the_results": {"notes": ["Holes, whose edge lies at the zone-boundary point k = (0, 1, 0): 2.23 mₑ along b, 3.42 along c and over 76 along a, with a harmonic mean of 3.98. Their density-of-states mass, with all bands and valleys, is 4.50 mₑ. At the edge's own wavevector, the next band lies 0.16 eV lower. Among the states within 0.1 eV of the edge, that vertical distance falls to about 0.04 eV."]}, "run_times": {"this_property": ["r²SCAN+rVV10 single point with band energies, 5 runs (12 atoms, 24 k-points): from 10 s (bands at 41 k-points) to 41 s (bands at 320 k-points) on 16 vCPUs (Intel Xeon), summing to 2.2 min.", "BoltzTraP2, band interpolation and Boltzmann transport (12 atoms, 5 bands, 226 irreducible k-points): 2 s on 4 vCPUs (AMD EPYC).", "Together these used 36 vCPU-minutes."]}}